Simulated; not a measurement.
{"material": "amorphous Al₅₁Si₄₉ oxide", "nominal_atomic_percent": {"Al": 18.58, "O": 63.57, "Si": 17.85}, "how_its_cells_were_made": "The learned potential PET-MAD-S 1.6 cooled 6 melts of about 97 atoms (starting temperature 3500 to 4400 K) at 77 to 96 K/ps, with its pressure corrected to DFT's, to 45% of their starting temperature, and then to 300 K in a few ps. VASP, in r²SCAN+rVV10 without spin, then relaxed each glass's atoms and volume at 0 K. Springs kept the hot anions from pairing. So fast a quench leaves more disorder than a real glass has, and the composition may really crystallise or unmix.", "cell": "Number 2 of 6. One cell's values scatter about the glass's.", "atoms_in_the_cell": {"Al": 18, "O": 61, "Si": 17}, "structure": {"method": "A learned potential's quench, last relaxed in r²SCAN+rVV10 by our DFT code.", "cubic_cell_side_angstrom": 10.581, "positions_angstrom": {"Al": [[5.34, 4.64, 8.76], [6.83, 2.13, 7.51], [7.24, 4.61, 5.54], [2.66, 3.77, 9.94], [4.83, 5.36, 3.72], [2.07, 5.07, 5.0], [0.0, 7.12, 0.5], [8.49, 1.86, 5.03], [3.24, 9.55, 4.18], [2.7, 8.31, 1.17], [9.26, 8.45, 7.29], [5.8, 0.01, 3.64], [6.23, 7.04, 7.85], [1.62, 8.96, 8.74], [2.98, 5.75, 1.83], [5.39, 7.87, 2.43], [4.93, 3.26, 1.15], [6.84, 7.66, 5.2]], "O": [[8.43, 9.7, 0.23], [4.8, 1.43, 3.28], [8.79, 0.27, 5.63], [0.45, 8.3, 7.15], [8.62, 8.24, 5.64], [10.35, 2.22, 8.04], [4.01, 7.2, 1.61], [9.15, 4.63, 8.22], [3.08, 5.77, 3.72], [6.55, 2.79, 1.39], [1.98, 2.3, 9.45], [9.81, 4.19, 2.22], [4.06, 2.03, 5.64], [8.38, 4.95, 4.31], [4.81, 10.16, 5.22], [3.52, 2.2, 1.14], [7.1, 9.28, 4.14], [1.86, 8.88, 2.69], [4.53, 5.89, 7.77], [4.65, 4.72, 2.11], [2.45, 0.5, 4.14], [1.97, 6.31, 6.38], [4.58, 9.32, 2.97], [6.83, 6.15, 6.27], [0.5, 4.91, 4.44], [4.49, 3.93, 10.08], [0.24, 8.64, 9.98], [5.47, 4.26, 4.98], [5.73, 10.13, 10.24], [1.49, 0.01, 8.2], [0.55, 7.6, 4.57], [3.18, 9.19, 10.28], [2.28, 5.02, 8.8], [7.79, 2.48, 8.89], [4.29, 9.88, 7.99], [9.33, 6.23, 10.3], [10.12, 7.6, 2.07], [1.74, 6.82, 0.85], [8.26, 7.24, 8.12], [9.86, 9.62, 3.6], [10.48, 0.66, 10.1], [0.83, 2.16, 1.68], [5.45, 7.84, 9.21], [2.66, 3.01, 3.51], [6.05, 8.46, 6.64], [3.12, 4.28, 6.15], [9.1, 9.82, 8.3], [9.78, 2.69, 4.36], [6.36, 0.56, 7.09], [6.82, 5.52, 9.02], [2.63, 7.61, 8.39], [2.71, 8.63, 5.55], [7.26, 1.5, 3.79], [5.81, 6.86, 3.86], [9.84, 3.33, 10.38], [2.18, 4.29, 1.1], [6.65, 8.2, 1.34], [7.61, 2.96, 6.15], [8.89, 1.71, 1.68], [5.39, 3.35, 7.49], [6.74, 0.16, 1.9]], "Si": [[7.36, 1.67, 2.15], [9.77, 4.22, 3.87], [3.48, 1.69, 4.14], [9.65, 9.89, 9.79], [2.87, 6.14, 7.85], [8.65, 9.6, 4.67], [0.86, 1.31, 8.9], [9.98, 2.84, 1.33], [5.33, 9.97, 6.74], [2.26, 2.81, 1.92], [1.41, 7.82, 5.91], [9.28, 3.12, 8.87], [4.64, 9.2, 9.44], [6.89, 9.62, 0.69], [8.47, 5.88, 9.01], [0.32, 8.43, 3.18], [4.47, 3.48, 6.09]]}}, "density": {"method": "The volume that VASP's r²SCAN+rVV10 gave after the learned potential's quench.", "known_error": "It was 4% from the measured density (root mean square) in 45 oxide glasses and dense films.", "g_per_cm3": 2.72}, "thermal_conductivity": {"method": "Calculated by the harmonic theory of Allen and Feldman, in r²SCAN+rVV10 without spin, by our plane-wave PAW DFT code. That relaxed the cell's atoms again at its volume, to 0.003 eV/Å, and found its force constants by perturbation theory, at 500 eV and Γ. They were interpolated to 4×4×4 wavevectors, with the long-ranged forces of the Born charges. A mode's diffusivity sums its couplings to the others by the heat flux, and we gave that sum's delta function a Gaussian's standard deviation of 1.6 meV, which is four spacings of the lower half of the modes. The modes have Bose–Einstein statistics, and the structure is frozen at every temperature. Anharmonicity, the long free paths of sound waves, any electrons' heat and a film's interfaces are left out.", "known_error": "It usually reads low, and it failed its check on films. For about 55 bulk oxide glasses at room temperature, it gave a median 0.8 of the measured value, and 0.65 to 1.1 for eight in ten. About a quarter of those were measured as diffusivities, which we multiplied by our own heat capacities. For 19 oxide and nitride films the median was 0.8 too, but that range was 0.5 to 1.6, and it predicted the changes between one laboratory's films no better than assuming none. In–Zn and In–Ga–Zn oxides read 0.45 to 0.75, and no oxide of Hf or Zr could be checked. Other temperatures are nearly unchecked, and the cold values can be much lower still, as Si₃N₄'s was at 100 K.", "at_300_k_w_per_m_k": 1.07, "along_x_y_and_z_at_300_k_w_per_m_k": [1.11, 1.04, 1.05], "by_temperature_w_per_m_k": {"100 K": 0.455, "150 K": 0.681, "200 K": 0.849, "250 K": 0.973, "300 K": 1.07, "400 K": 1.19, "500 K": 1.27, "600 K": 1.32}}, "dielectric_response": {"method": "Perturbation theory in r²SCAN+rVV10 by our DFT code, on a shifted 2×2×2 mesh, with the ions' part from the harmonic modes at Γ. One soft mode can dominate that part in a cell.", "known_error": "These weren't themselves checked against measurements. In 356 oxide cells both constants were a median 2% above those of a method in VASP, whose static constant erred by about 25% against measured oxides. That one was 1.6 to 1.8 times too high for five of nine films with much La or Zr, and only 0.4 to 0.6 of the four highest measured constants, those of Nb₂O₅, SrTa₂O₆, LaLuO₃ and a bismuth borate.", "electronic_dielectric_constant": 2.49, "static_dielectric_constant": 7.08, "mean_born_charges_e": {"Al": 2.75, "O": -1.69, "Si": 3.17}}, "run_times": ["r²SCAN+rVV10 relaxation, perturbation theory with a field and Allen–Feldman sums in our DFT code (96 atoms): 306 s on 16 vCPUs (AMD EPYC)."]}